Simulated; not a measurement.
{"formula": "Cu2InAlTe4", "space_group": "I-42m", "property": "self-trapping of a carrier as a small polaron", "of": {"carrier": "electron"}, "method": {"name": "r²SCAN+rVV10 supercell at one k-point, searched from several distortions in PBEsol, with the carrier's self-interaction avoided by taking its energy from an orbital of the distorted, neutral cell and its forces from a run with a twentieth of it", "program": "VASP 6.6.1, with our DFT code for the permittivities", "known_error": "In 34 cases in oxides and halides, of which only three were free holes, it agreed with measurement on whether a carrier traps itself."}, "notes": ["A starting distortion around a single atom was calculated for In, and for no other element.", "The values leave out spin–orbit coupling.", "The remaining notes are on the crystal's structure and ground state.", "r²SCAN+rVV10 puts Cu's and Ag's filled d levels too high, so such a compound's gap is typically 0.6 to 1.1 eV too narrow, and can close.", "With spin–orbit coupling a gap in r²SCAN+rVV10 is usually too narrow, so it needn't be nearer the real one than the gap without."], "structure": {"cell": {"a": 6.1, "c": 12.197}, "sites": [["Cu", "4d", 0, 0.5, 0.25], ["In", "2a", 0, 0, 0], ["Al", "2b", 0, 0, 0.5], ["Te", "8i", 0.2372, 0.2372, 0.3638]], "relaxed_in": "r²SCAN+rVV10", "starting_structure": "a calculated one from the Alexandria database"}, "values": {"trapping_energy_eV": 0.0}, "ground_state": {"method": "r²SCAN+rVV10", "program": "our DFT code", "energy_above_hull_meV_per_atom": 3, "magnetic_order": "none"}, "notes_on_the_results": {"notes": ["The supercell has 48 atoms, and its images lie 11.4 Å apart. In that cell, at one mean-value k-point, away from Γ, VASP relaxed one starting distortion with PBEsol, in which it never bound the electron, and then that one with r²SCAN+rVV10. In r²SCAN+rVV10, at that k-point, the undistorted cell's lowest empty orbital is 51% on Te and 40% on In, counting only what lies within spheres about the atoms, which would miss much of it if it is s-like.", "No self-trapped electron was found. From the likeliest starting structure it spread too far to count as localised in both functionals, even when the forces that it exerts on the atoms were artificially increased. So the trapping energy is given as 0. A large polaron, wider than the cell, isn't ruled out."]}, "run_times": {"this_property": ["Our DFT code, r²SCAN single point, 2 runs (8 atoms): 9 s (75 k-points) and 13 s (200 k-points) on 4 vCPUs (AMD EPYC).", "Our DFT code, r²SCAN single point with band energies, 2 runs (8 atoms, 5×5×5 k-mesh): 9 s (bands at 7 k-points) and 28 s (bands at 70 k-points) on 4 vCPUs.", "Our DFT code, r²SCAN DFPT Γ-point phonons, permittivity and Born charges with their ground state (8 atoms, 200 k-points, further k-points of its own for the field's response): 75 s on 16 vCPUs (AMD EPYC).", "pydefect, finite-size charge corrections: 3 s on 4 vCPUs (AMD EPYC)."]}}